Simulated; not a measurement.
{"formula": "Ca6NpO8", "space_group": "Fm-3m", "property": "Bader charges", "method": {"name": "r²SCAN+U (U = 1 eV on Np), with Bader's analysis of the density", "program": "our DFT code", "known_error": "In our tests on over 100 crystals, our DFT code's and VASP's mean charges of an element differed by 0.01 e in the median, and by about 0.3 e at most, in perchlorates, where our DFT code's match a calculation with all the electrons."}, "notes": ["Sites are numbered by element in the order of the structure's list, and are given only where an element's atoms differ by 0.05 e or more.", "A Bader charge is not an oxidation state: in a salt it's usually smaller, and in an alloy it also counts how the atoms share the space.", "Our own script averages the atoms' charges, and gives any maximum of the density on a bond between two like atoms of a non-metal or metalloid to those atoms.", "The values leave out spin–orbit coupling.", "The remaining notes are on the crystal's structure and ground state.", "The ground state's moments on neptunium are the spins alone, without the orbital moments that spin–orbit coupling brings. The real moments on neptunium, and their order, may be quite different, or they may vanish.", "With spin–orbit coupling a gap in r²SCAN+U is usually too narrow, so it needn't be nearer the real one than the gap without.", "r²SCAN+U can choose the wrong magnetic order, or give one to a crystal that really has none."], "caution": "The crystal's structure or ground state is in some doubt; see the notes after the results.", "values": {"mean_charges_e": {"Ca": 1.55, "Np": 2.32, "O": -1.45}, "charges_of_unlike_sites_e": {"O1": -1.53, "O2": -1.43}, "mean_basin_volumes_Å3": {"Ca": 12.1, "Np": 15.7, "O": 17.2}}, "structure": {"cell": {"a": 9.679}, "sites": [["Ca", "24d", 0, 0.25, 0.25], ["Np", "4a", 0, 0, 0], ["O", "8c", 0.25, 0.25, 0.25], ["O", "24e", 0.2302, 0, 0]], "relaxed_in": "r²SCAN+U (U = 1 eV on Np)", "starting_structure": "a calculated one from the Alexandria database"}, "ground_state": {"method": "r²SCAN+U", "program": "our DFT code", "energy_above_hull_meV_per_atom": 77, "magnetic_order": "ferromagnetic", "kind_of_order_is_decided_in_this_method": false}, "notes_on_the_results": {"notes": ["The remaining notes are on the crystal's structure and ground state.", "The magnetic order is undecided, since the lowest states are too close to rank with confidence.", "The gap depends on the order: in r²SCAN+U and on the same k-points, another state, with opposed spins and no net moment, has a gap that is 0.08 eV wider."]}, "run_times": {"this_property": ["Our DFT code, r²SCAN+U single point with Bader charges (15 atoms, 6×6×6 k-mesh, spin-polarised): 25 s on 4 vCPUs (AMD EPYC)."]}}